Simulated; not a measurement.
{"formula": "AgSnSb2Te4", "space_group": "P2/m", "property": "relaxed structure and formation energy", "method": {"name": "r²SCAN+rVV10", "program": "dft"}, "notes": ["A learned potential took the relaxation's first steps, and DFT finished it. No distortion of lower symmetry was looked for, except any that an order of spins or orbitals brings, so the crystal may be unstable against one.", "The values with spin–orbit coupling rest on a further run, with no atom moved. All the others leave it out.", "The hull is built from a list of measured and predicted phases of these elements, in the same method. Most of those were relaxed by a learned potential and then loosely by DFT, which in a few left the potential's cell as it was.", "In our tests the cohesive energies of 22 transition metals missed by 0.4 eV per atom on average, and a compound carries its elements' errors in proportion.", "The states at the Fermi level are averaged over about 0.1 eV.", "A label such as Sb1 counts that element's sites, in the structure's order.", "Our list of phases has no other structure of this formula, so none was compared."], "values": {"formation_energy_eV_per_atom": -0.083, "energy_above_hull_meV_per_atom": 76, "cohesive_energy_eV_per_atom": 2.86, "band_gap_eV": 0.0, "states_at_fermi_level_per_eV_per_atom": 0.6, "unenhanced_sommerfeld_coefficient_mJ_per_K2_per_mol_of_atoms": 1.42, "density_g_per_cm3": 6.93, "volume_Å3_per_atom": 29.38, "magnetic_order": "none", "formation_energy_with_spin_orbit_eV_per_atom": -0.076, "band_gap_with_spin_orbit_eV": 0.0, "states_at_fermi_level_with_spin_orbit_per_eV_per_atom": 0.58, "dimensions_of_bonding": 3, "is_polar": false, "nearest_neighbours_Å": {"Ag–Te": 3.0, "Sb–Te": 3.07, "Sn–Te": 3.08}, "neighbours": {"Ag": "6 Te (2 at 3.00 and 4 at 3.05 Å) [AgTe₆ octahedron]", "Sn": "6 Te (2 at 3.08 and 4 at 3.10 Å) [SnTe₆ octahedron]", "Sb1": "6 Te (2 at 3.07 and 4 at 3.09 Å) [SbTe₆ octahedron]", "Sb2": "6 Te (4 at 3.13 and 2 at 3.15 Å) [SbTe₆ octahedron]", "Te1": "1 Ag at 3.00 Å, 3 Sb (2 at 3.09 and 1 at 3.15 Å) and 2 Sn at 3.10 Å", "Te2": "2 Ag at 3.05 Å, 3 Sb (1 at 3.07 and 2 at 3.13 Å) and 1 Sn at 3.08 Å"}, "lowest_mixture_of_other_formulas": [{"formula": "SnSb6Te10", "space_group": "R-3m", "share_of_atoms": 0.5, "formation_energy_eV_per_atom": -0.151, "structure_is_by_analogy": true}, {"formula": "AgSnTe2", "space_group": "R-3m", "share_of_atoms": 0.382, "formation_energy_eV_per_atom": -0.208, "structure_is_by_analogy": true}, {"formula": "Sb", "share_of_atoms": 0.073}, {"formula": "Ag2Te", "space_group": "P2_1/c", "share_of_atoms": 0.044, "formation_energy_eV_per_atom": -0.081, "structure_is_from": "the Materials Project"}], "energy_above_that_mixture_meV_per_atom": 76}, "structure": {"cell": {"a": 7.538, "b": 4.385, "c": 7.536, "beta": 109.34}, "sites": [["Ag", "1a", 0, 0, 0], ["Sn", "1e", 0.5, 0.5, 0], ["Sb", "1f", 0, 0.5, 0.5], ["Sb", "1g", 0.5, 0, 0.5], ["Te", "2m", 0.2432, 0, 0.7557], ["Te", "2n", 0.243, 0.5, 0.2434]], "relaxed_in": "r²SCAN+rVV10", "before_relaxation": {"source": "a calculated one from the Alexandria database", "space_group": "P2/m", "cell": {"a": 7.634, "b": 4.434, "c": 7.636, "beta": 109.71}, "sites": [["Ag", "1a", 0, 0, 0], ["Sn", "1e", 0.5, 0.5, 0], ["Sb", "1f", 0, 0.5, 0.5], ["Sb", "1g", 0.5, 0, 0.5], ["Te", "2m", 0.2446, 0, 0.7516], ["Te", "2n", 0.2423, 0.5, 0.2441]]}}, "notes_on_the_results": {"notes": ["Through its 6 Te, Ag shares edges with 2 Ag, 4 Sn and 6 Sb, and corners with 6 Sb. Through its 6 Te, Sn shares edges with 4 Ag, 2 Sn and 6 Sb, and corners with 6 Sb. Through its 6 Te, Sb1 shares edges with 4 Ag, 2 Sn and 6 Sb, and corners with 6 Sn. Through its 6 Te, Sb2 shares edges with 2 Ag, 4 Sn and 6 Sb, and corners with 6 Ag.", "The formation energy is relative to fcc Ag, grey Sn, rhombohedral Sb and trigonal Te.", "No lower state came from starting with parallel or opposed spins. The first, coarse run had moments, which died in the relaxation."], "on_the_method": {"known_error": "On compounds with a large volume per atom in our tests, it missed measured formation enthalpies by 0.06 eV per atom and volumes by 1.7% on average. Its competing phases and elements may have used any of our builds. Put on one zero, their energies agreed within 0.13 meV per atom in nine of ten, but about one magnetic run in fifty ended in another state."}}, "run_times": {"relaxation_and_ground_state": ["The learned potential PET-MAD, first guess at the structure, which DFT may not use (8 atoms): 18 s on 4 vCPUs (AMD EPYC).", "r²SCAN+rVV10 single point, 2 runs (8 atoms): 11 s (128 k-points, light settings) and 14 s (45 k-points, spin-polarised) on 4 vCPUs (AMD EPYC).", "r²SCAN+rVV10 single point, 8 runs: from 8 s (8 atoms, 128 k-points, spin-polarised, light settings) to 16 s (16 atoms, 64 k-points, spin-polarised, light settings) on 16 vCPUs (AMD EPYC), summing to 97 s.", "r²SCAN+rVV10 relaxation, 3 runs (8 atoms, 5 steps): from 18 s (144 k-points, spin-polarised) to 21 s (384 k-points) on 16 vCPUs (AMD EPYC), summing to 59 s.", "r²SCAN+rVV10 single point with band energies (8 atoms, 210 k-points, bands at 274 k-points): 12 s on 16 vCPUs (AMD EPYC).", "r²SCAN+rVV10 single point with density of states (8 atoms, 80 k-points, 640-point k-mesh for the density of states): 11 s on 16 vCPUs (AMD EPYC).", "r²SCAN+rVV10+SOC single point with density of states (8 atoms, 80 k-points, 640-point k-mesh for the density of states): 34 s on 16 vCPUs (AMD EPYC).", "Together these used 60 vCPU-minutes."]}}